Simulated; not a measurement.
{"material": "amorphous B₀.₆Al₀.₄O₁.₅ on monolayer WSe₂", "family": "amorphous insulators on monolayer channels", "design": {"channel": "WSe2", "host": "B", "guest": "Al", "share": 0.4, "nitrogen": 0}, "what": "one periodic stack of amorphous B₀.₆Al₀.₄O₁.₅ and monolayer WSe₂, with two interfaces", "formula": "Al24W12B36H8O94Se24", "method": "A stack is periodic, with one perfect trigonal prismatic sheet of 12 formula units between the two faces of a film of the insulator. The film was melted and quenched alone by the learned potential PET-MAD, with every mass set to 25 u, and four hydrogens on each face, which extra anions balance (two H₂O in an oxide). Restraints kept it within 21 Å, the anions apart, and each hydrogen on an anion near its face. That potential, with D3's dispersion, laid the sheet on the film and set the stack's height. Then r²SCAN+rVV10 relaxed its atoms for up to about eight steps at Γ, and r²SCAN at one other k-point lined up the sheet and the film's middle by the potentials at their atoms. The insulator's edges are medians over 6 cells of the glass alone, which PET-MAD quenched and r²SCAN relaxed. They are from PBE0 with 1/ε∞ of exact exchange, in one snapshot of PET-MAD's zero-point and 300 K vibrations. The sheet is cut from the 2H crystal, as r²SCAN+rVV10 relaxes that. Its edges are the free sheet's in HSE06, each moved as spin–orbit coupling moves r²SCAN's. The code is our DFT code, but for the crystal, the spin–orbit shifts and the glass's ε∞, which are VASP's.", "check_against_measurements": {"summary": "This method failed its check, against 20 barriers for holes by photoemission on MoS₂ and WS₂ of one or more layers. A change of insulator was 1.31 eV off (root mean square), where 0.5 was allowed and predicting no change gives 1.28. The values were 1.0 eV off, and the worst, one each of TiO₂ and ZnO, 2.5 eV. Three changes of channel on silica were 0.95 eV off, against 0.57. Six conduction edges by internal photoemission were from 0.4 eV too low to 1.4 eV too high. These figures are from before hydrogen was tethered to the anions in the melt. The channel's gap, which the barrier for electrons subtracts, is unchecked, as are the density, the permittivity and the bonds.", "properties": {}}, "caveats": ["The barriers rest on the dipoles of the film's faces, which the potential and the assumed amount of hydrogen set, and the standard errors leave that out. The potential feels no long-range field, and nothing keeps a film unpolarised. So a stack's barriers are for the film's middle, between faces whose own can differ by 2 eV. An insulator that is grown on a sheet may meet it quite differently, and its screening of the sheet's gap isn't included.", "A stack has a gap if r²SCAN gives it over 0.3 eV at its one k-point. The others are averaged in, and the mean is unsound if they are the majority.", "By our own rule, a cell is partly crystallised if its cations' strongest Bragg peak is over half a perfect crystal's. Glassy ones have 0.15 to 0.4 of it, and some lie between.", "The hybrid's gaps of these glasses can miss those of real films by about 2 eV either way. Silica's is 9.9 eV against a measured 8.9 (Afanas'ev and Stesmans, 2000).", "The quick quench leaves defects in some films, such as molecules of water, or silicon with under four anions."], "this_stack": {"electron_barrier_ev": 1.601, "hole_barrier_ev": 5.456, "r2scan_gap_at_one_k_point_ev": 2.302}, "mean_of_all_stacks": {"electron_barrier_ev": 2.21, "hole_barrier_ev": 4.847, "percent_with_a_gap": 100.0}, "partly_crystallised": false, "strongest_bragg_peak_of_the_cations": 0.175, "closest_pair_across_without_hydrogen": {"atoms": "Se–O", "angstrom": 3.0}, "hydrogens_on_no_anion": 0, "oxygens_with_two_or_more_hydrogens": 1, "quench_ps": 14.4, "structure_from_learned_potential": {"lattice_angstrom": [[11.424, 0.0, 0.0], [-5.712, 9.894, 0.0], [0.0, 0.0, 26.357]], "sites_fractional": [["W", 0.1658, 0.659, 0.0528], ["Se", 0.832, 0.3236, 0.99], ["Se", 0.8315, 0.3243, 0.1156], ["W", 0.3317, 0.991, 0.0525], ["Se", 0.9997, 0.6584, 0.9895], ["Se", 0.9988, 0.6579, 0.1158], ["W", 0.1654, 0.1577, 0.0527], ["Se", 0.8332, 0.8251, 0.9893], ["Se", 0.832, 0.8243, 0.1156], ["W", 0.333, 0.4909, 0.0526], ["Se", 0.999, 0.1585, 0.99], ["Se", 0.9984, 0.1574, 0.1158], ["W", 0.4984, 0.8243, 0.0521], ["Se", 0.1661, 0.4915, 0.9904], ["Se", 0.166, 0.4915, 0.1155], ["W", 0.4997, 0.3248, 0.0518], ["Se", 0.1653, 0.9912, 0.9892], ["Se", 0.1655, 0.9914, 0.1158], ["W", 0.6665, 0.6576, 0.0523], ["Se", 0.3317, 0.324, 0.989], ["Se", 0.3342, 0.3248, 0.1148], ["W", 0.8322, 0.991, 0.0525], ["Se", 0.4994, 0.657, 0.9897], ["Se", 0.4997, 0.6584, 0.1153], ["W", 0.665, 0.157, 0.0525], ["Se", 0.3318, 0.8245, 0.9893], ["Se", 0.3329, 0.8251, 0.1156], ["W", 0.8326, 0.4917, 0.0525], ["Se", 0.4987, 0.1569, 0.9891], ["Se", 0.4991, 0.1584, 0.1153], ["W", 0.9992, 0.8246, 0.0526], ["Se", 0.6668, 0.4914, 0.9888], ["Se", 0.6657, 0.4909, 0.1155], ["W", 0.9986, 0.3242, 0.0531], ["Se", 0.6655, 0.9907, 0.9891], ["Se", 0.6644, 0.9899, 0.1149], ["O", 0.0448, 0.7189, 0.6925], ["Al", 0.9593, 0.1114, 0.8106], ["B", 0.2436, 0.74, 0.508], ["B", 0.8728, 0.5, 0.3626], ["B", 0.1396, 0.6819, 0.2925], ["O", 0.474, 0.2913, 0.5794], ["O", 0.0285, 0.3062, 0.3864], ["B", 0.4305, 0.0292, 0.274], ["O", 0.1103, 0.796, 0.7784], ["O", 0.8242, 0.9143, 0.6447], ["B", 0.3747, 0.3819, 0.4684], ["B", 0.0697, 0.554, 0.8524], ["O", 0.4392, 0.1616, 0.5025], ["O", 0.214, 0.0254, 0.5812], ["O", 0.4671, 0.4414, 0.6415], ["O", 0.3941, 0.8466, 0.7881], ["O", 0.4503, 0.8008, 0.35], ["Al", 0.9964, 0.3575, 0.3295], ["Al", 0.359, 0.9795, 0.794], ["O", 0.2002, 0.3933, 0.6633], ["B", 0.0898, 0.0147, 0.4043], ["O", 0.605, 0.5129, 0.7167], ["Al", 0.883, 0.8033, 0.7931], ["O", 0.2441, 0.9452, 0.8431], ["O", 0.4516, 0.5949, 0.6925], ["O", 0.0101, 0.8846, 0.4151], ["B", 0.8542, 0.267, 0.4717], ["O", 0.2541, 0.7963, 0.6172], ["B", 0.6207, 0.2105, 0.7775], ["O", 0.4451, 0.2286, 0.6657], ["O", 0.2485, 0.2608, 0.314], ["Al", 0.3489, 0.5212, 0.6342], ["B", 0.3468, 0.8072, 0.3298], ["Al", 0.1642, 0.8509, 0.58], ["O", 0.8324, 0.9361, 0.2638], ["B", 0.464, 0.2731, 0.8133], ["O", 0.33, 0.2868, 0.514], ["Al", 0.1247, 0.2676, 0.2769], ["O", 0.82, 0.4283, 0.4059], ["O", 0.9239, 0.4595, 0.7213], ["O", 0.7354, 0.3053, 0.7966], ["B", 0.2184, 0.5419, 0.2568], ["O", 0.7159, 0.5009, 0.2721], ["O", 0.7096, 0.7958, 0.3347], ["B", 0.3152, 0.4165, 0.2285], ["O", 0.7458, 0.7312, 0.449], ["B", 0.6961, 0.8316, 0.7824], ["O", 0.3663, 0.3293, 0.4234], ["O", 0.7241, 0.1786, 0.4725], ["Al", 0.4539, 0.097, 0.6943], ["O", 0.2561, 0.4514, 0.8569], ["O", 0.9398, 0.2378, 0.7869], ["O", 0.197, 0.3016, 0.2175], ["B", 0.0104, 0.2069, 0.4176], ["Al", 0.8032, 0.0684, 0.2681], ["B", 0.4641, 0.3173, 0.6296], ["Al", 0.6222, 0.8691, 0.3585], ["O", 0.0324, 0.1649, 0.6875], ["B", 0.4488, 0.0453, 0.5068], ["O", 0.9005, 0.3221, 0.6516], ["B", 0.9885, 0.6708, 0.6441], ["O", 0.5785, 0.7692, 0.5226], ["O", 0.1882, 0.6628, 0.8637], ["O", 0.4533, 0.9657, 0.6565], ["O", 0.0003, 0.851, 0.8429], ["Al", 0.9001, 0.3575, 0.7791], ["B", 0.613, 0.0919, 0.3302], ["O", 0.9174, 0.533, 0.6374], ["O", 0.4143, 0.5092, 0.4797], ["B", 0.5646, 0.7886, 0.5727], ["O", 0.6532, 0.9204, 0.4238], ["B", 0.9416, 0.1096, 0.5047], ["O", 0.0504, 0.1729, 0.5338], ["B", 0.1784, 0.072, 0.6211], ["O", 0.4198, 0.4085, 0.2522], ["O", 0.1814, 0.6364, 0.2509], ["Al", 0.1237, 0.891, 0.7189], ["B", 0.1178, 0.8644, 0.826], ["O", 0.8904, 0.6328, 0.3603], ["B", 0.3423, 0.826, 0.6548], ["O", 0.6384, 0.9146, 0.5984], ["B", 0.2911, 0.4703, 0.8063], ["Al", 0.6051, 0.0476, 0.4347], ["O", 0.9561, 0.2064, 0.2929], ["B", 0.778, 0.9825, 0.6194], ["O", 0.2144, 0.0635, 0.3846], ["Al", 0.9647, 0.9912, 0.686], ["O", 0.4529, 0.9957, 0.5531], ["O", 0.9043, 0.7998, 0.3004], ["O", 0.591, 0.1141, 0.3772], ["B", 0.4165, 0.2399, 0.5338], ["O", 0.4624, 0.302, 0.3255], ["O", 0.9923, 0.1249, 0.8756], ["Al", 0.711, 0.848, 0.4727], ["O", 0.2711, 0.3684, 0.775], ["O", 0.3047, 0.0006, 0.7312], ["Al", 0.2049, 0.2842, 0.5574], ["B", 0.1354, 0.2602, 0.6624], ["O", 0.8246, 0.9381, 0.7955], ["B", 0.2318, 0.2361, 0.7913], ["O", 0.8443, 0.1181, 0.6135], ["Al", 0.3488, 0.7283, 0.8383], ["O", 0.9869, 0.4579, 0.8864], ["B", 0.8058, 0.2115, 0.6276], ["O", 0.0172, 0.527, 0.803], ["O", 0.9641, 0.8844, 0.7337], ["O", 0.838, 0.9857, 0.507], ["B", 0.9406, 0.7113, 0.3146], ["O", 0.4553, 0.6792, 0.5936], ["O", 0.1924, 0.2038, 0.619], ["O", 0.2132, 0.7049, 0.3366], ["O", 0.3179, 0.5398, 0.2281], ["O", 0.3482, 0.605, 0.7909], ["O", 0.8442, 0.627, 0.7767], ["O", 0.298, 0.6689, 0.5025], ["O", 0.9164, 0.402, 0.4798], ["Al", 0.5574, 0.0246, 0.602], ["O", 0.4834, 0.7872, 0.879], ["O", 0.5584, 0.4033, 0.8126], ["Al", 0.6662, 0.547, 0.7781], ["O", 0.3405, 0.7378, 0.6884], ["O", 0.1829, 0.8043, 0.5171], ["O", 0.6922, 0.7107, 0.7982], ["O", 0.9419, 0.2048, 0.4646], ["O", 0.4967, 0.1654, 0.8074], ["O", 0.0362, 0.7049, 0.2859], ["O", 0.3555, 0.9065, 0.2969], ["O", 0.6789, 0.1846, 0.6182], ["O", 0.3289, 0.2189, 0.8158], ["O", 0.4522, 0.9808, 0.465], ["O", 0.595, 0.1493, 0.732], ["Al", 0.8831, 0.7231, 0.4286], ["B", 0.8831, 0.4858, 0.4521], ["B", 0.8111, 0.8425, 0.3001], ["Al", 0.9894, 0.6258, 0.7545], ["B", 0.9112, 0.438, 0.6699], ["O", 0.9158, 0.449, 0.3255], ["Al", 0.3298, 0.2278, 0.3716], ["Al", 0.4337, 0.7294, 0.7396], ["O", 0.6056, 0.8345, 0.7522], ["O", 0.1206, 0.997, 0.664], ["O", 0.1107, 0.1291, 0.7838], ["O", 0.9191, 0.6127, 0.4634], ["Al", 0.3924, 0.5977, 0.528], ["O", 0.6906, 0.0284, 0.3215], ["O", 0.2803, 0.4574, 0.5698], ["O", 0.3764, 0.0656, 0.2351], ["O", 0.0424, 0.1093, 0.4139], ["B", 0.5145, 0.5194, 0.6886], ["O", 0.7597, 0.1255, 0.2156], ["O", 0.0047, 0.7542, 0.6058], ["O", 0.1515, 0.4381, 0.2926], ["B", 0.3845, 0.325, 0.2939], ["O", 0.5606, 0.1199, 0.2879], ["H", 0.6942, 0.154, 0.2193], ["H", 0.6609, 0.5371, 0.26], ["H", 0.287, 0.9944, 0.2264], ["H", 0.6508, 0.4218, 0.2907], ["H", 0.017, 0.0599, 0.8865], ["H", 0.0344, 0.4674, 0.9177], ["H", 0.488, 0.7291, 0.9042], ["H", 0.1976, 0.3585, 0.8673]]}, "structure_after_r2scan": {"lattice_angstrom": [[11.424, 0.0, 0.0], [-5.712, 9.894, 0.0], [0.0, 0.0, 26.357]], "sites_fractional": [["W", 0.152, 0.6375, 0.0546], ["Se", 0.8183, 0.3027, 0.9912], ["Se", 0.8187, 0.3041, 0.1177], ["W", 0.3189, 0.9708, 0.0548], ["Se", 0.9862, 0.6387, 0.9912], ["Se", 0.9856, 0.637, 0.1182], ["W", 0.1526, 0.1372, 0.055], ["Se", 0.82, 0.8045, 0.9911], ["Se", 0.8186, 0.8034, 0.1182], ["W", 0.3187, 0.4704, 0.0541], ["Se", 0.9857, 0.1363, 0.9918], ["Se", 0.9849, 0.1365, 0.1182], ["W", 0.4852, 0.8039, 0.054], ["Se", 0.1515, 0.4705, 0.9911], ["Se", 0.1516, 0.4701, 0.1175], ["W", 0.4876, 0.3043, 0.0538], ["Se", 0.1524, 0.9709, 0.9914], ["Se", 0.1527, 0.9709, 0.1185], ["W", 0.6536, 0.6372, 0.0542], ["Se", 0.3188, 0.3031, 0.9909], ["Se", 0.3227, 0.3056, 0.1167], ["W", 0.8183, 0.9698, 0.0548], ["Se", 0.4862, 0.6365, 0.9913], ["Se", 0.4863, 0.6374, 0.1172], ["W", 0.6522, 0.1363, 0.0544], ["Se", 0.3178, 0.8043, 0.9913], ["Se", 0.3192, 0.8038, 0.1181], ["W", 0.8195, 0.4709, 0.0543], ["Se", 0.4855, 0.136, 0.9908], ["Se", 0.4866, 0.1379, 0.1178], ["W", 0.986, 0.8044, 0.0549], ["Se", 0.6538, 0.4711, 0.9905], ["Se", 0.6531, 0.4706, 0.1177], ["W", 0.985, 0.3032, 0.0546], ["Se", 0.6526, 0.9703, 0.9908], ["Se", 0.6506, 0.9688, 0.1176], ["O", 0.0492, 0.7339, 0.6923], ["Al", 0.9548, 0.1321, 0.8051], ["B", 0.256, 0.749, 0.5062], ["B", 0.8838, 0.4968, 0.3639], ["B", 0.1442, 0.6653, 0.2927], ["O", 0.487, 0.2834, 0.575], ["O", 0.0416, 0.3035, 0.3876], ["B", 0.4179, 0.0155, 0.2804], ["O", 0.107, 0.8106, 0.7791], ["O", 0.8325, 0.9305, 0.6399], ["B", 0.3908, 0.3911, 0.4651], ["B", 0.0538, 0.5616, 0.8525], ["O", 0.4454, 0.1595, 0.4968], ["O", 0.2292, 0.0351, 0.5814], ["O", 0.4851, 0.4431, 0.6333], ["O", 0.3869, 0.8685, 0.798], ["O", 0.4556, 0.7921, 0.3532], ["Al", 0.0034, 0.3484, 0.3302], ["Al", 0.3549, 0.0046, 0.7984], ["O", 0.2132, 0.406, 0.6588], ["B", 0.1037, 0.0141, 0.4065], ["O", 0.6167, 0.5105, 0.7111], ["Al", 0.8789, 0.8184, 0.7902], ["O", 0.2335, 0.9659, 0.8444], ["O", 0.4724, 0.5992, 0.6838], ["O", 0.0245, 0.8826, 0.4156], ["B", 0.8611, 0.2625, 0.4729], ["O", 0.2619, 0.798, 0.6184], ["B", 0.6186, 0.2271, 0.7797], ["O", 0.4479, 0.2288, 0.6619], ["O", 0.2538, 0.249, 0.3131], ["Al", 0.3645, 0.528, 0.6298], ["B", 0.3482, 0.7907, 0.3325], ["Al", 0.181, 0.8614, 0.5799], ["O", 0.8356, 0.9261, 0.2652], ["B", 0.4608, 0.2944, 0.8111], ["O", 0.3467, 0.2944, 0.511], ["Al", 0.1231, 0.2486, 0.2774], ["O", 0.8282, 0.4248, 0.4072], ["O", 0.9192, 0.4732, 0.7189], ["O", 0.733, 0.328, 0.7965], ["B", 0.2183, 0.5225, 0.2551], ["O", 0.729, 0.5141, 0.2775], ["O", 0.7222, 0.7905, 0.338], ["B", 0.3091, 0.3919, 0.2249], ["O", 0.7612, 0.7304, 0.4507], ["B", 0.6938, 0.8507, 0.7812], ["O", 0.3838, 0.3384, 0.4204], ["O", 0.7313, 0.1729, 0.4736], ["Al", 0.4559, 0.1051, 0.6961], ["O", 0.2116, 0.457, 0.8532], ["O", 0.9182, 0.2396, 0.7743], ["O", 0.1881, 0.277, 0.2174], ["B", 0.0214, 0.2046, 0.419], ["Al", 0.8056, 0.0581, 0.2689], ["B", 0.4748, 0.3167, 0.6243], ["Al", 0.6281, 0.8589, 0.3595], ["O", 0.039, 0.1787, 0.6808], ["B", 0.4556, 0.0448, 0.5058], ["O", 0.9044, 0.3358, 0.6491], ["B", 0.9998, 0.6874, 0.6429], ["O", 0.5896, 0.7742, 0.5216], ["O", 0.1646, 0.6758, 0.8669], ["O", 0.4551, 0.9734, 0.6582], ["O", 0.9898, 0.8634, 0.8416], ["Al", 0.8937, 0.3706, 0.7763], ["B", 0.6118, 0.0773, 0.3307], ["O", 0.9324, 0.5503, 0.6344], ["O", 0.4274, 0.5176, 0.4767], ["B", 0.5704, 0.7982, 0.5707], ["O", 0.6645, 0.9169, 0.4243], ["B", 0.9539, 0.1085, 0.5052], ["O", 0.0661, 0.1728, 0.5325], ["B", 0.1913, 0.0828, 0.6203], ["O", 0.4161, 0.3834, 0.2464], ["O", 0.1817, 0.6182, 0.2508], ["Al", 0.1256, 0.9051, 0.7195], ["B", 0.1092, 0.8795, 0.8267], ["O", 0.902, 0.63, 0.3618], ["B", 0.3451, 0.8336, 0.6583], ["O", 0.6428, 0.9257, 0.5956], ["B", 0.2714, 0.4874, 0.8066], ["Al", 0.6137, 0.0414, 0.4353], ["O", 0.9573, 0.1916, 0.2967], ["B", 0.7851, 0.9976, 0.6145], ["O", 0.2302, 0.0679, 0.3884], ["Al", 0.9714, 0.0056, 0.6819], ["O", 0.455, 0.003, 0.554], ["O", 0.9196, 0.8001, 0.3024], ["O", 0.5982, 0.1066, 0.3781], ["B", 0.4284, 0.2402, 0.5292], ["O", 0.472, 0.3008, 0.3234], ["O", 0.0027, 0.1858, 0.8676], ["Al", 0.7252, 0.8477, 0.4729], ["O", 0.2691, 0.3931, 0.7748], ["O", 0.306, 0.0141, 0.7331], ["Al", 0.2207, 0.2903, 0.5543], ["B", 0.1466, 0.2731, 0.6578], ["O", 0.8233, 0.9536, 0.7952], ["B", 0.2285, 0.2589, 0.7878], ["O", 0.8493, 0.1333, 0.6078], ["Al", 0.3286, 0.739, 0.8467], ["O", 0.9637, 0.459, 0.8823], ["B", 0.8098, 0.2233, 0.6261], ["O", 0.0154, 0.538, 0.8008], ["O", 0.9655, 0.9013, 0.7315], ["O", 0.8499, 0.9847, 0.5083], ["B", 0.9525, 0.7082, 0.3157], ["O", 0.458, 0.691, 0.5906], ["O", 0.2082, 0.2153, 0.6168], ["O", 0.2176, 0.6814, 0.3368], ["O", 0.3128, 0.5159, 0.2254], ["O", 0.3351, 0.6261, 0.7948], ["O", 0.8432, 0.6429, 0.7747], ["O", 0.3066, 0.6746, 0.4994], ["O", 0.9224, 0.3974, 0.4815], ["Al", 0.5581, 0.0319, 0.6034], ["O", 0.4659, 0.7877, 0.8842], ["O", 0.5534, 0.4243, 0.8104], ["Al", 0.6652, 0.5608, 0.7734], ["O", 0.3394, 0.7545, 0.6965], ["O", 0.1959, 0.813, 0.5169], ["O", 0.6887, 0.7262, 0.7905], ["O", 0.9503, 0.2027, 0.4657], ["O", 0.4953, 0.1863, 0.8094], ["O", 0.0472, 0.6989, 0.2876], ["O", 0.3487, 0.8903, 0.302], ["O", 0.6797, 0.1908, 0.6207], ["O", 0.325, 0.2349, 0.8091], ["O", 0.4623, 0.9724, 0.467], ["O", 0.5921, 0.157, 0.7359], ["Al", 0.8965, 0.7212, 0.4283], ["B", 0.8931, 0.4832, 0.4531], ["B", 0.8208, 0.8366, 0.3019], ["Al", 0.988, 0.6397, 0.754], ["B", 0.9159, 0.4523, 0.6677], ["O", 0.9287, 0.4457, 0.3279], ["Al", 0.3416, 0.2297, 0.3703], ["Al", 0.4252, 0.7705, 0.7527], ["O", 0.5993, 0.861, 0.7561], ["O", 0.129, 0.0096, 0.6631], ["O", 0.1073, 0.1517, 0.7795], ["O", 0.9324, 0.6113, 0.4639], ["Al", 0.4038, 0.6062, 0.5246], ["O", 0.6894, 0.0144, 0.3214], ["O", 0.2957, 0.4636, 0.5656], ["O", 0.3539, 0.0593, 0.2485], ["O", 0.0519, 0.1055, 0.4174], ["B", 0.531, 0.5222, 0.681], ["O", 0.7679, 0.1261, 0.2188], ["O", 0.0195, 0.7721, 0.6047], ["O", 0.1536, 0.4212, 0.2919], ["B", 0.3883, 0.3115, 0.2904], ["O", 0.5522, 0.1007, 0.2898], ["H", 0.6924, 0.1411, 0.2192], ["H", 0.7035, 0.5073, 0.2424], ["H", 0.2625, 0.99, 0.2411], ["H", 0.6479, 0.4474, 0.2949], ["H", 0.0265, 0.1319, 0.8886], ["H", 0.9963, 0.4612, 0.9162], ["H", 0.472, 0.7357, 0.9116], ["H", 0.146, 0.3616, 0.8613]]}, "definitions": "The barrier for holes is the channel's valence edge less the insulator's, and that for electrons is the insulator's conduction edge less the channel's. By our own rule, the glass's valence edge passes over one filled level for every 20 anions, which in oxides usually puts it 0.2 to 0.7 eV under the highest, and with nitrogen can put it further. Its conduction edge passes over up to as many empty levels that are spread over fewer than ten atoms.", "run_times": ["r²SCAN and HSE06 on the channel in our DFT code, 2 runs (3 to 12 atoms): 24 to 45 s each on 16 vCPUs (AMD EPYC, Intel Xeon).", "melt, quench and vibrations of the glass with PET-MAD, 6 runs (125 atoms): 2,730 to 4,845 s each on 4 vCPUs (AMD EPYC).", "r²SCAN relaxation of the glass in our DFT code, 6 runs (125 atoms): 120 to 436 s each on 16 vCPUs (AMD EPYC, Intel Xeon).", "levels of the glass in our DFT code, once with HSE06 and twice with dielectric-dependent PBE0, 6 runs (125 atoms): 251 to 324 s each on 16 vCPUs (AMD EPYC, Intel Xeon).", "melt and quench of the film with PET-MAD, 16 runs (162 atoms): 988 to 3,281 s each on 4 vCPUs (AMD EPYC, Intel Xeon).", "relaxation of the sheet on the film with PET-MAD and D3, 16 runs (198 atoms): 589 to 755 s each on 4 vCPUs (AMD EPYC).", "r²SCAN+rVV10 relaxation of the stack in our DFT code, 16 runs (198 atoms): 75 to 157 s each on 16 vCPUs (AMD EPYC, Intel Xeon)."]}